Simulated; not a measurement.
{"formula": "Na6Be8O11", "space_group": "P-1", "property": "surface energy and band edges", "of": {"face": "(1 0 -1)", "termination": "Na, with Na at 0.18 Å and O at 1.06 Å beneath it as cut"}, "method": {"name": "r²SCAN on a slab, with HSE06 for the band edges that are marked so", "program": "dft", "known_error": "In our tests on ten faces, ionisation energies were on average 0.4 eV off in HSE06 and 0.8 in r²SCAN, and up to 1.1 and 1.7 too low (MgO), and seven faces' affinities 0.3 and 0.4 eV off on average, and up to 0.9 and 1.2; the surface energy is untested."}, "notes": ["The cut isn't flat, but goes round some atoms.", "The cut breaks 24.7 Na–O (2.28 to 3.05 Å) bonds per nm², for the two new faces together.", "The slab is bare and stoichiometric. A learned potential (PET-OMat) chose its cut and starting positions, from which r²SCAN relaxed it, with its middle held. A reconstruction may have been missed.", "The remaining notes are on the crystal's structure and ground state.", "The gap in r²SCAN is typically 20 to 30% too narrow, by our tests."], "values": {"surface_energy_J_per_m2": 0.62, "ionisation_energy_eV": 3.25, "electron_affinity_eV": -1.04, "ionisation_energy_hse06_eV": 4.01, "electron_affinity_hse06_eV": -1.34, "tensile_surface_stress_averaged_over_directions_N_per_m": -0.2, "outer_atoms_move_out_from_slab_middle_A": {"Na": -0.35}}, "structure": {"cell": {"a": 5.204, "b": 6.379, "c": 8.228, "alpha": 103.01, "beta": 94.43, "gamma": 103.22}, "sites": [["Na", "2i", 0.0337, 0.2584, 0.5812], ["Na", "2i", 0.1949, 0.7701, 0.7822], ["Na", "2i", 0.2208, 0.3866, 1.0003], ["Be", "2i", 0.1658, 0.9751, 0.1524], ["Be", "2i", 0.4447, 0.429, 0.3638], ["Be", "2i", 0.4642, 0.735, 0.2549], ["Be", "2i", 0.4763, 0.1364, 0.4493], ["O", "1a", 0, 0, 0], ["O", "2i", 0.2136, 0.7462, 0.149], ["O", "2i", 0.2589, 0.1723, 0.3115], ["O", "2i", 0.3311, 0.6124, 0.4914], ["O", "2i", 0.3633, 0.0501, 0.613], ["O", "2i", 0.4273, 0.4762, 0.7814]], "relaxed_in": "r²SCAN", "starting_structure": "a measured one from the Crystallography Open Database", "slab": {"atoms": 125, "thickness_A": 22.6, "surface_cell": {"a": 6.38, "b": 9.39, "gamma": 108.9}}}, "ground_state": {"method": "r²SCAN", "program": "dft", "energy_above_hull_meV_per_atom": 4, "magnetic_order": "none"}, "notes_on_the_results": {"notes": ["The slab's lowest empty level lies 1.4 eV below the crystal's conduction band. It isn't counted as a state of the face, since it is bound by under 0.7 eV, if at all, and so probably spreads into the vacuum."]}, "run_times": {"this_property": ["The learned potential PET-OMat, first guess at the structure, which DFT may not use (25 atoms): 15 s on 4 vCPUs (AMD EPYC).", "The learned potential PET-OMat, screening and relaxations of candidate slabs, 3 runs (at most 128 atoms): from 1.8 min (1 face) to 19 min (16 faces) on 16 vCPUs (AMD EPYC), summing to 24 min.", "r²SCAN relaxation in a fixed cell (75 atoms, 6 k-points, cell with vacuum, 5 steps): 28 s on 16 vCPUs (AMD EPYC).", "r²SCAN single point, 2 runs: 11 s (25 atoms, 72 k-points) and 43 s (75 atoms, 12 k-points, cell with vacuum) on 4 vCPUs (Intel Xeon 6975P-C).", "r²SCAN relaxation in a fixed cell, 4 runs (6 k-points, cell with vacuum): from 23 s (75 atoms, 6 steps) to 45 s (125 atoms, 6 steps) on 16 vCPUs (AMD EPYC), summing to 2.0 min.", "r²SCAN single point, 8 runs: from 5 s (25 atoms, 60 k-points) to 40 s (125 atoms, 12 k-points, cell with vacuum) on 16 vCPUs (AMD EPYC), summing to 2.5 min.", "r²SCAN single point with band energies, 2 runs (12 k-points, cell with vacuum): 53 s (100 atoms, bands at 20 k-points) and 90 s (125 atoms, bands at 17 k-points) on 16 vCPUs (AMD EPYC).", "r²SCAN single point with band energies, 2 runs (25 atoms, bands at 1 k-point): 11 s (24 k-points) and 13 s (30 k-points) on 4 vCPUs (AMD EPYC).", "HSE06 single point with band energies (25 atoms, 24 k-points, bands at 1 k-point): 13 s on 16 vCPUs (AMD EPYC).", "HSE06 single point, 2 runs (75 atoms, 4 k-points, cell with vacuum): 44 to 66 s each on 16 vCPUs (AMD EPYC).", "Together these used 9.0 vCPU-hours.", "These runs were for 3 cuts of its faces together."]}}